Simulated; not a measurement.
{"formula": "Al2TeSe2", "space_group": "I4_1md", "property": "shifts of the vibrations at Γ with pressure", "method": {"name": "harmonic modes at Γ, from force constants by displacements in r²SCAN+rVV10, in cells with 2% less and more volume, with the shape and atoms relaxed", "program": "The DFT code, with our own scripts for the modes and their slopes", "known_error": "In our tests on 14 insulators without moments, half of 62 measured slopes, all under 10 cm⁻¹ per GPa, were met within 0.4, and nine in ten within 1.1."}, "notes": ["A Grüneisen parameter is −d ln ν/d ln V, and a slope is that times the frequency over the bulk modulus, both at zero pressure and 0 K.", "In our tests, two codes' Grüneisen parameters differed by up to 0.15 for lines above 170 cm⁻¹, and mostly by up to 0.4 for those from 90 to 150, and none under 90 was compared. For a line near 90 cm⁻¹ that pressure softens fast, they were −5.9 and −4.4.", "Polar modes are taken at their transverse frequencies.", "The values leave out spin–orbit coupling.", "The remaining notes are on the crystal's structure and ground state.", "The gap in r²SCAN+rVV10 is typically 20 to 30% too narrow, by our tests.", "With spin–orbit coupling a gap in r²SCAN+rVV10 is usually too narrow, so it needn't be nearer the real one than the gap without."], "values": {"highest_mode_slope_cm-1_per_GPa": 6.8, "highest_mode_gruneisen_parameter": 0.44, "least_gruneisen_parameter_of_modes_from_50_cm-1": -1.3, "modes": [{"frequency_cm-1": 52, "symmetry": "E", "allowed_in": "Raman and infrared", "gruneisen_parameter": 1.7, "slope_cm-1_per_GPa": 3.0, "kinetic_energy_and_motion": "Te 84%"}, {"frequency_cm-1": 65, "symmetry": "B2", "allowed_in": "Raman", "gruneisen_parameter": -1.3, "slope_cm-1_per_GPa": -3.1, "kinetic_energy_and_motion": "Se 79%, Al 21%"}, {"frequency_cm-1": 75, "symmetry": "E", "allowed_in": "Raman and infrared", "gruneisen_parameter": 0.2, "slope_cm-1_per_GPa": 0.5, "kinetic_energy_and_motion": "Se 42%, Te 35%, Al 22%"}, {"frequency_cm-1": 76, "symmetry": "B1", "allowed_in": "Raman", "gruneisen_parameter": 0.7, "slope_cm-1_per_GPa": 1.9, "kinetic_energy_and_motion": "Te 81%"}, {"frequency_cm-1": 93, "symmetry": "E", "allowed_in": "Raman and infrared", "gruneisen_parameter": 0.0, "slope_cm-1_per_GPa": 0.0, "kinetic_energy_and_motion": "Se 83%"}, {"frequency_cm-1": 117, "symmetry": "A2", "allowed_in": "neither Raman nor infrared", "gruneisen_parameter": -0.2, "slope_cm-1_per_GPa": -0.7, "kinetic_energy_and_motion": "Se 80%, Al 20%"}, {"frequency_cm-1": 119, "symmetry": "A1", "allowed_in": "Raman and infrared", "gruneisen_parameter": 0.2, "slope_cm-1_per_GPa": 0.9, "kinetic_energy_and_motion": "Te 50%, Se 38%"}, {"frequency_cm-1": 158, "symmetry": "B1", "allowed_in": "Raman", "gruneisen_parameter": 0.3, "slope_cm-1_per_GPa": 1.6, "kinetic_energy_and_motion": "Se 85%"}, {"frequency_cm-1": 175, "symmetry": "E", "allowed_in": "Raman and infrared", "gruneisen_parameter": 0.46, "slope_cm-1_per_GPa": 2.9, "kinetic_energy_and_motion": "Se 65%, Te 33%"}, {"frequency_cm-1": 177, "symmetry": "A1", "allowed_in": "Raman and infrared", "gruneisen_parameter": 0.55, "slope_cm-1_per_GPa": 3.5, "kinetic_energy_and_motion": "Se 84%"}, {"frequency_cm-1": 213, "symmetry": "B1", "allowed_in": "Raman", "gruneisen_parameter": 0.48, "slope_cm-1_per_GPa": 3.6, "kinetic_energy_and_motion": "Se 88%"}, {"frequency_cm-1": 272, "symmetry": "A2", "allowed_in": "neither Raman nor infrared", "gruneisen_parameter": 0.99, "slope_cm-1_per_GPa": 9.6, "kinetic_energy_and_motion": "Al 80%, Se 20%; stretches Al–Se"}, {"frequency_cm-1": 274, "symmetry": "B2", "allowed_in": "Raman", "gruneisen_parameter": 0.66, "slope_cm-1_per_GPa": 6.5, "kinetic_energy_and_motion": "Al 79%, Se 21%; stretches Al–Se"}, {"frequency_cm-1": 294, "symmetry": "E", "allowed_in": "Raman and infrared", "gruneisen_parameter": 0.59, "slope_cm-1_per_GPa": 6.2, "kinetic_energy_and_motion": "Al 77%, Se 22%; stretches Al–Se"}, {"frequency_cm-1": 315, "symmetry": "A1", "allowed_in": "Raman and infrared", "gruneisen_parameter": 0.61, "slope_cm-1_per_GPa": 6.9, "kinetic_energy_and_motion": "Al 75%, Se 25%; stretches Al–Se"}, {"frequency_cm-1": 334, "symmetry": "E", "allowed_in": "Raman and infrared", "gruneisen_parameter": 0.64, "slope_cm-1_per_GPa": 7.6, "kinetic_energy_and_motion": "Al 80%, Se 16%; stretches Al–Se"}, {"frequency_cm-1": 380, "symmetry": "E", "allowed_in": "Raman and infrared", "gruneisen_parameter": 0.58, "slope_cm-1_per_GPa": 7.9, "kinetic_energy_and_motion": "Al 86%; stretches Al–Se"}, {"frequency_cm-1": 382, "symmetry": "B1", "allowed_in": "Raman", "gruneisen_parameter": 0.62, "slope_cm-1_per_GPa": 8.4, "kinetic_energy_and_motion": "Al 87%; stretches Al–Se"}, {"frequency_cm-1": 387, "symmetry": "B1", "allowed_in": "Raman", "gruneisen_parameter": 0.41, "slope_cm-1_per_GPa": 5.7, "kinetic_energy_and_motion": "Al 93%; stretches Al–Se"}, {"frequency_cm-1": 435, "symmetry": "A1", "allowed_in": "Raman and infrared", "gruneisen_parameter": 0.44, "slope_cm-1_per_GPa": 6.8, "kinetic_energy_and_motion": "Al 91%; stretches Al–Te and Al–Se"}], "bulk_modulus_GPa": 28, "percent_change_of_axes_for_1_percent_of_volume": {"a": 0.29, "c": 0.42}}, "structure": {"cell": {"a": 7.27, "c": 10.669}, "sites": [["Al", "8b", 0, 0.2213, 0], ["Te", "4a", 0, 0, 0.6017], ["Se", "8b", 0, 0.25, 0.2249]], "relaxed_in": "r²SCAN+rVV10", "starting_structure": "a calculated one, made by putting other elements into a structure from the Materials Project or the Crystallography Open Database and relaxing it with the learned potential PET-OMat"}, "ground_state": {"method": "r²SCAN+rVV10", "program": "dft", "energy_above_hull_meV_per_atom": 0, "magnetic_order": "none"}, "notes_on_the_results": {"notes": ["A separate calculation of its harmonic spectrum, by frozen waves, found no imaginary mode at its own wavevectors."]}, "run_times": {"this_property": ["r²SCAN+rVV10 relaxation in a fixed cell, 7 runs (10 atoms, 5×5×5 k-mesh): from 7 s (1 step) to 24 s (5 steps) on 16 vCPUs (AMD EPYC), summing to 1.8 min.", "r²SCAN+rVV10 finite-difference Γ-point phonons with their ground state, 3 runs (10 atoms, 75 k-points): 68 to 88 s each on 16 vCPUs (Intel Xeon), summing to 3.8 min.", "Together these used 89 vCPU-minutes."]}}